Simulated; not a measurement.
{"material": "amorphous MgO on GaAs", "family": "amorphous insulators on silicon, germanium and other cubic channels", "design": {"channel": "GaAs", "host": "Mg", "guest": null, "share": 0.4, "nitrogen": 0}, "what": "band alignment of amorphous MgO and GaAs(001), as the mean of 10 stacks", "method": "A stack is periodic, with two abrupt interfaces on GaAs(001), and has no native oxide, interlayer, hydrogen or fixed charge. Both of the channel's faces end in Ga. The insulator has just enough extra anions to take the electrons of the faces' cut bonds. The insulator was melted and quenched between the faces by the learned potential PET-MAD, with every mass set to 25 u, under restraints that keep the channel whole, its back bonds free of anions, the anions apart and the film unpolarised. Then r²SCAN relaxed it for up to about eight steps at one k-point, with the channel's inner planes held, and lined up the two sides by the potentials at their atoms. The insulator's edges are medians over 6 cells of the glass alone, which PET-MAD quenched and r²SCAN relaxed. They are from PBE0 with 1/ε∞ of exact exchange, in one snapshot of PET-MAD's zero-point and 300 K vibrations. The channel's edges are HSE06's at r²SCAN's lattice, with the valence edge raised as spin–orbit coupling raises r²SCAN's. The code is our DFT code, but for the channel's lattice and spin–orbit shift and the glass's ε∞, which are VASP's. The optical permittivity is from r²SCAN in VASP.", "check_against_measurements": {"summary": "This method failed its check, against internal photoemission from one group on 12 channels and photoemission from seven groups on silicon. Between channels, a change in the insulator's conduction edge over the channel's valence edge was 0.68 eV off (root mean square), where 0.5 was allowed and predicting no change gives 0.70. A change of insulator was 0.69 eV off for electrons, against 0.64, and 0.87 for holes, against 0.92. Without silica, both were about twice as far off as predicting no change. Against internal photoemission, the conduction edges of insulators other than silica lay 0.5 eV too low on silicon, on average, and 0.5 eV too high on germanium. Barriers for holes were 0.7 eV too high on average, and Al₂O₃'s and HfO₂'s on silicon 0.9 to 2.3 eV too high. Nine of the alloy channels weren't compared, SiGe among them. The channel's gap, which the barrier for electrons subtracts, is unchecked, as are the density, the permittivity and the bonds.", "properties": {}}, "caveats": ["The potential feels no long-range field, and it sets where the ions near the interface end up, and so the interface's dipole. Melting eight pairs again in r²SCAN moved their mean barriers by up to 0.7 eV, and the standard errors leave that out.", "A stack has a gap if r²SCAN gives it over 0.3 eV at its one k-point. The others are averaged in, and the mean is unsound if they are the majority.", "By our own rule, a cell is partly crystallised if its cations' strongest Bragg peak is over half a perfect crystal's. Glassy ones have 0.15 to 0.4 of it, and some lie between.", "The hybrid's gaps of these glasses can miss those of real films by about 2 eV either way. Silica's is 9.9 eV against a measured 8.9 (Afanas'ev and Stesmans, 2000)."], "percent_of_stacks_with_a_gap": 100.0, "channel_gap_ev": 1.231, "values": {"electron_barrier_ev": 1.651, "hole_barrier_ev": 2.778, "insulator_gap_ev": 5.66, "density_g_cm3": 2.906, "optical_permittivity": 2.899}, "standard_errors_of_sampling": {"electron_barrier_ev": 0.097, "hole_barrier_ev": 0.089, "insulator_gap_ev": 0.04, "density_g_cm3": 0.02, "optical_permittivity": 0.012}, "standard_deviation_between_stacks_ev": 0.252, "with_the_glass_edges_from": {"r2scan": {"electron_barrier_ev": 1.052, "hole_barrier_ev": 1.092}, "hse06": {"electron_barrier_ev": 1.179, "hole_barrier_ev": 1.904}, "dielectric_dependent_pbe0_at_rest": {"electron_barrier_ev": 1.77, "hole_barrier_ev": 2.946}}, "partly_crystallised_but_counted_with_the_rest": {"stacks": "0 of 10", "cells_of_the_glass": "0 of 6"}, "definitions": "The barrier for holes is the channel's valence edge less the insulator's, and that for electrons is the insulator's conduction edge less the channel's. By our own rule, the glass's valence edge passes over one filled level for every 20 anions, which in oxides usually puts it 0.2 to 0.7 eV under the highest, and with nitrogen can put it further. Its conduction edge passes over up to as many empty levels that are spread over fewer than ten atoms.", "run_times": ["r²SCAN and HSE06 on the channel's crystal in our DFT code (8 atoms): 46 s on 16 vCPUs (Intel Xeon).", "melt, quench and vibrations of the glass with PET-MAD, 6 runs (132 atoms): 2,167 to 2,276 s each on 4 vCPUs (AMD EPYC).", "r²SCAN relaxation of the glass in our DFT code, 6 runs (132 atoms): 111 to 925 s each on 16 vCPUs (AMD EPYC, Intel Xeon).", "levels of the glass in our DFT code, once with HSE06 and twice with dielectric-dependent PBE0, 6 runs (132 atoms): 323 to 548 s each on 16 vCPUs (AMD EPYC).", "melt and quench of the insulator on the channel with PET-MAD, 10 runs (266 atoms): 1,329 to 1,703 s each on 16 vCPUs (AMD EPYC).", "r²SCAN relaxation of the stack in our DFT code, 10 runs (266 atoms): 196 to 544 s each on 16 vCPUs (AMD EPYC, Intel Xeon)."]}